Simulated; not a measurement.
{"formula": "Sr2Pt2Bi", "space_group": "C2/c", "property": "plasma frequency and Fermi velocity", "method": {"name": "r²SCAN+rVV10", "program": "The DFT code and BoltzTraP2 26.3.1", "known_error": "In our tests on 28 metals, its plasma frequencies missed the measured ones by 13% in the median and were mostly too high, most of all in the magnets Fe and FeSn, at 1.7 and 2.6 times the measured."}, "notes": ["BoltzTraP2 interpolated the bands from 617 irreducible k-points. The sums over the Fermi surface are at 300 K, without spin–orbit coupling. The plasma frequency is Drude's, unscreened. All electrons are taken to have one mean free path λ, which isn't calculated. Correlations that make electrons heavier are left out."], "values": {"plasma_frequency_eV": 2.55, "rms_fermi_velocity_1e5_m_per_s": 3.62, "resistivity_times_mean_free_path_1e-16_ohm_m2": 29.2, "lowest_plasma_frequency_eV": 2.04, "highest_plasma_frequency_eV": 3.32, "resistivity_times_mean_free_path_along_best_axis_1e-16_ohm_m2": 19.0, "resistivity_times_mean_free_path_along_worst_axis_1e-16_ohm_m2": 40.0}, "structure": {"cell": {"a": 10.337, "b": 5.891, "c": 8.586, "beta": 104.16}, "sites": [["Sr", "8f", 0.1488, 0.1503, 0.1502], ["Pt", "8f", 0.1391, 0.368, 0.4883], ["Bi", "4e", 0, 0.6628, 0.25]], "relaxed_in": "r²SCAN+rVV10", "starting_structure": "a calculated one from the Alexandria database"}, "ground_state": {"method": "r²SCAN+rVV10", "program": "dft", "energy_above_hull_meV_per_atom": 89, "magnetic_order": "none"}, "notes_on_the_results": {"notes": ["The plasma frequency is 3.32 eV normal to the ab plane, 2.09 along a and 2.04 along b, with a root mean square of 2.55. On their own k-mesh, these sums have 0.48 states per eV and atom at the Fermi level.", "The resistivity times λ is 19.0 × 10⁻¹⁶ Ω m² normal to the ab plane, 39.4 along a and 40.0 along b, with a harmonic mean of 29.2."]}, "run_times": {"this_property": ["r²SCAN+rVV10 single point with band energies, 5 runs (10 atoms, 192 k-points): from 14 s (bands at 88 k-points) to 29 s (bands at 320 k-points) on 16 vCPUs (AMD EPYC), summing to 2.0 min.", "BoltzTraP2, band interpolation and Boltzmann transport, 3 runs (10 atoms, 3 bands): from 2 s (88 irreducible k-points) to 4 s (617 irreducible k-points) on 4 vCPUs (AMD EPYC), summing to 9 s.", "Together these used 32 vCPU-minutes."]}}